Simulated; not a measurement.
{"formula": "Cs2Sb2B2O7", "space_group": "P-3m1", "property": "Mössbauer parameters", "of": {"nucleus": "121Sb"}, "method": {"name": "r²SCAN", "program": "dft", "known_error": "In our tests its isomer shifts missed 16 measured ones by 0.5 mm/s on average, and its quadrupole couplings missed 83 measured ones of various elements, three of them Sb's, by 10% in the median."}, "notes": ["The parameters are for atoms at rest. Velocities are for the γ ray of 37.13 keV. The coupling is eQVzz, for the ground level's tabulated quadrupole moment Q of −543 mb (Stone, IAEA, INDC(NDS)-0833, 2021).", "The isomer shift is against InSb, from the density at the nucleus by a straight line that is fitted to the measured shifts of 16 sites. In our tests that line put InSb itself at +0.47 mm/s, and not at zero. How well it ranks similar crystals hasn't been tested.", "Spin–orbit coupling is left out, which can move the gradients at and beside Sb. In our tests it moved some heavy elements' by next to nothing, and Bi's in Bi₂Se₃ by over half.", "The remaining notes are on the crystal's structure and ground state.", "The gap in r²SCAN is typically 20 to 30% too narrow, by our tests."], "structure": {"cell": {"a": 5.245, "c": 9.227}, "sites": [["Cs", "2d", "1/3", "2/3", 0.3735], ["Sb", "2d", "1/3", "2/3", 0.8984], ["B", "2c", 0, 0, 0.156], ["O", "1a", 0, 0, 0], ["O", "6i", 0.1529, 0.8471, 0.7821]], "relaxed_in": "r²SCAN", "starting_structure": "a calculated one from the Open Quantum Materials Database"}, "values": {"sites": {"Sb": {"isomer_shift_mm_per_s": -1.06, "quadrupole_coupling_mm_per_s": 13.64, "Vzz_1e21_V_per_m2": -31.1, "asymmetry": 0, "Vzz_axis": "along c"}}}, "ground_state": {"method": "r²SCAN", "program": "dft", "energy_above_hull_meV_per_atom": 44, "magnetic_order": "none"}, "notes_on_the_results": {"notes": ["By Löwdin's projections, Sb's valence shell holds 1.56 s and 2.02 p electrons, of which the p orbital along the axis of Vzz holds 0.89 electrons, and the two across it 0.56 each on average. These counts move charge from anions to cations, so they compare only between sites with like neighbours, and to about 0.03 electron. In our tests such counts followed large changes of a gradient, but not always those of about 10%. In a few test crystals an s electron was worth about −19 mm/s of shift, and a p electron +1."]}, "run_times": {"this_property": ["r²SCAN single point with electric field gradients (13 atoms, 196 k-points): 22 s on 4 vCPUs (Intel Xeon).", "r²SCAN single point (13 atoms, 196 k-points): 19 s on 4 vCPUs (Intel Xeon).", "Together these used 2.7 vCPU-minutes."]}}